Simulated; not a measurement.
{"formula": "NaY(BH4)4", "space_group": "C222_1", "property": "Bader charges", "method": {"name": "r²SCAN, with Bader's analysis of the density", "program": "our DFT code", "known_error": "In our tests on over 100 crystals, our DFT code's and VASP's mean charges of an element differed by 0.01 e in the median, and by about 0.3 e at most, in perchlorates, where our DFT code's match a calculation with all the electrons."}, "notes": ["A Bader charge is not an oxidation state: in a salt it's usually smaller, and in an alloy it also counts how the atoms share the space.", "Our own script averages the atoms' charges, and gives any maximum of the density on a bond between two like atoms of a non-metal or metalloid to those atoms.", "The remaining notes are on the crystal's structure and ground state.", "The gap in r²SCAN is typically 20 to 30% too narrow, by our tests."], "structure": {"cell": {"a": 8.561, "b": 12.145, "c": 9.133}, "sites": [["Na", "4a", 0.0645, 0, 0], ["Y", "4b", 0, 0.6547, 0.25], ["B", "8c", 0.0019, 0.2276, 0.9698], ["B", "8c", 0.2382, 0.4614, 0.7508], ["H", "8c", -0.0003, 0.1729, 0.4211], ["H", "8c", 0.0314, 0.3241, 0.9998], ["H", "8c", 0.102, 0.1976, 0.8807], ["H", "8c", 0.125, 0.2255, 0.5942], ["H", "8c", 0.1411, 0.4948, 0.8395], ["H", "8c", 0.1438, 0.0149, 0.7433], ["H", "8c", 0.1755, 0.466, 0.6291], ["H", "8c", 0.236, 0.1362, 0.2764]], "relaxed_in": "r²SCAN", "starting_structure": "a calculated one from the Materials Project"}, "values": {"mean_charges_e": {"Na": 0.9, "Y": 2.11, "B": 1.77, "H": -0.63}, "mean_basin_volumes_Å3": {"Na": 10.3, "Y": 13.7, "B": 4.0, "H": 11.3}}, "ground_state": {"method": "r²SCAN", "program": "our DFT code", "energy_above_hull_meV_per_atom": 14, "magnetic_order": "none"}, "notes_on_the_results": {"notes": ["The basins leave out 7% of the cell, where the density is under 0.001 electrons per bohr³."]}, "run_times": {"this_property": ["Our DFT code, r²SCAN single point with Bader charges (44 atoms, 96 k-points): 12 s on 16 vCPUs (AMD EPYC)."]}}